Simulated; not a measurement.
{"formula": "BeSiN2", "space_group": "I-42d", "property": "point defect", "of": {"defect": "P on Si's site"}, "method": {"name": "r²SCAN supercell at one k-point, searched from several starting structures in PBEsol, relaxed in VASP, given its energies by single points in our DFT code, corrected for its size, and set against HSE06's band edges", "program": "VASP 6.6.1 for the supercells' structures, with our DFT code for their energies, our DFT code for the band edges and the permittivity, and pydefect 0.10.1 for the correction", "known_error": "Twenty donors' levels were 0.15 eV from measured ones on average, but the seven deeper than 0.1 eV were 0.4 off and the worst 1.4; formation energies were 0.5 eV off for Schottky and Frenkel pairs, nearly all in halides, and a like calculation of neutral oxygen vacancies was 0.8 eV off. All those tests but the oxygen vacancies' had VASP's energies for the supercells, and not our DFT code's. The cells weren't relaxed again in our DFT code, which would usually change the energies only slightly."}, "notes": ["Charges from +1 to −1 were calculated, in a supercell of 96 atoms whose images lie 9.5 Å apart. There, at one mean-value k-point, away from Γ, VASP relaxed ten defect structures with PBEsol, and then, with r²SCAN, the best at each charge that the defect held. A relaxation stops, often at its first step in the second functional, once it is predicted to gain under 4 meV more in the first or 8 meV in the second, and that gain is counted. One that runs out of steps may have up to 50 meV left. The size correction (after Kumagai and Oba) uses a static permittivity of 8.2 to 8.4 by axis.", "Aligned by the mean electrostatic potential, HSE06's valence-band top lies 0.69 eV below r²SCAN's, and its conduction-band bottom 0.03 eV below r²SCAN's, whose gap is 4.21 eV with the supercell's settings. Unless it is said below, a deep level stays put while those edges move, so its depth changes by that edge's shift.", "The remaining notes are on the crystal's structure and ground state.", "The gap in r²SCAN is typically 20 to 30% too narrow, by our tests."], "caution": "Some of these results are doubtful; see the notes after them.", "values": {"host_band_gap_eV": 4.87, "stable_charges": [1, 0], "transition_levels": [{"charges": "+1/0", "above_valence_band_eV": 4.8, "below_conduction_band_eV": 0.07, "kind": "shallow donor"}], "formation_energy_with_fermi_level_at_valence_band_top_eV": {"+1": -2.91, "0": 1.89}, "formation_energy_with_fermi_level_in_mid_gap_eV": -0.48, "growth_for_these_energies": {"favours_the_defect": "most", "chemical_potentials_from_elements_at_0_K_eV": {"P": 0.0, "Si": -1.53}, "in_equilibrium_with": ["elemental P", "solid Si₃N₄ from the Materials Project", "solid Be₂PN₃ (structure by analogy)"]}}, "structure": {"cell": {"a": 4.051, "c": 8.116}, "sites": [["Be", "4a", 0, 0, 0], ["Si", "4b", 0, 0, 0.5], ["N", "8d", 0.2558, 0.25, 0.125]], "relaxed_in": "r²SCAN", "starting_structure": "a calculated one from the Alexandria database"}, "ground_state": {"method": "r²SCAN", "program": "our DFT code", "energy_above_hull_meV_per_atom": 0, "magnetic_order": "none"}, "notes_on_the_results": {"notes": ["The formation energies and levels are from single points in our DFT code with r²SCAN, at the same k-point, on the structures that VASP relaxed: the perfect cell's and the defect's at charges of +1 and −1. The elements' energies are our DFT code's too, as the chemical potentials are. The structures, the spins, the orbitals that decide which states count and the band masses are VASP's. So are r²SCAN's own gap and band edges above.", "The level (+1/0) is shallow: no deeper state of its electron was found by a search that began in PBEsol, and a hydrogen-like model with a calculated band mass of 0.36 free-electron masses binds it by roughly 0.071 eV.", "At a charge of +1, it has 4 N at 1.66 Å, where Si had 4 N at 1.74 Å.", "With the Fermi level at the valence-band top, the formation energy is 7.82 eV at a charge of −1. By these runs that charge is never stable, and in a larger cell the defect may not keep it.", "N₂ is taken as no richer than at 1000 K and 1 bar, and all else is at 0 K. With the Fermi level less than 2.91 eV above the valence-band top its energy is below zero, so it would form until it had pushed the Fermi level back.", "Only the nearest neighbours are listed, so longer bonds may be left out. HSE06 often makes so wide a gap too narrow, by a few tenths of an eV or, in the widest, by over 2 eV, so levels may lie further from one edge or both than is given, and one just inside the true gap may be missed. The edges' error also passes into the formation energies of charged states, and of those with a shallow or localised carrier.", "Another form of this crystal is 2 meV per atom lower, so this one may be unstable to a distortion that this supercell can't hold."]}, "run_times": {"this_property": ["Our DFT code, r²SCAN single point (8 atoms, 128 k-points): 5 s on 4 vCPUs (Intel Xeon).", "Our DFT code, HSE06 single point with band energies (8 atoms, 75 k-points, bands at 1 k-point): 8 s on 16 vCPUs (Intel Xeon).", "Our DFT code, r²SCAN single point with band energies (8 atoms, 245 k-points, bands at 4 k-points): 5 s on 4 vCPUs (Intel Xeon).", "Our DFT code, r²SCAN DFPT Γ-point phonons, permittivity and Born charges with their ground state (8 atoms, 128 k-points, further k-points of its own for the field's response): 17 s on 4 vCPUs (AMD EPYC).", "pydefect, finite-size charge corrections, 9 runs: 2 to 4 s each on 4 vCPUs, summing to 22 s.", "Our DFT code, r²SCAN single point, 3 runs (96 atoms, 1 k-point): from 18 s to 20 s (both of those: charged cell) on 4 vCPUs (Intel Xeon), summing to 57 s.", "Its runs, timed or not, include those on the perfect crystal, and any on an element, but not those behind its hull of competing phases."]}}